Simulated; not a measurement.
{"formula": "Cs2BiCuCl6", "space_group": "Fm-3m", "property": "refractive index and optical absorption", "method": {"name": "r²SCAN with spin–orbit coupling, by independent particles, with the shift that would give HSE06's gap without the coupling, and without excitons, local fields or phonons", "program": "dft", "known_error": "In our tests it missed 15 measured gaps of compounds of Tl, Pb or Bi by 0.4 eV on average, mostly too low, and eight refractive indices were 4% too high."}, "notes": ["Each transition is smeared by 0.1 eV, which limits how well an onset is placed.", "The remaining notes are on the crystal's structure and ground state.", "r²SCAN binds monovalent Cu in halides too weakly against divalent Cu and the metal, by 0.3 to 0.5 eV for each Cu atom in our tests against measurement. So it makes the real CuCl, CuBr and CuI unstable, and halides with less Cu too stable.", "r²SCAN+rVV10 puts Cu's and Ag's filled d levels too high, so such a compound's gap is typically 1 to 2 eV too narrow, and can close.", "With spin–orbit coupling a gap in r²SCAN+rVV10 is usually too narrow, so it needn't be nearer the real one than the gap without."], "caution": "Some of these results are doubtful; see the notes after them.", "structure": {"cell": {"a": 10.408}, "sites": [["Cs", "8c", 0.25, 0.25, 0.25], ["Bi", "4a", 0, 0, 0], ["Cu", "4b", 0.5, 0.5, 0.5], ["Cl", "24e", 0.261, 0, 0]], "relaxed_in": "r²SCAN+rVV10", "starting_structure": "a calculated one from the Materials Project"}, "values": {"refractive_index_at_long_wavelengths": 2.23, "electronic_permittivity": 4.96, "refractive_index_at_589_nm": 2.62, "abbe_number": null, "onset_of_direct_absorption_at_1_per_μm_eV": 2.38, "onset_above_band_gap_eV": 0.65, "onset_of_direct_absorption_at_10_per_μm_eV": 2.55, "direct_absorption_at_589_nm_per_μm": 0, "efficiency_of_an_ideal_solar_cell_0.5_μm_thick_by_direct_absorption_percent": 9.9}, "ground_state": {"method": "r²SCAN+rVV10", "program": "dft", "energy_above_hull_meV_per_atom": 2, "magnetic_order": "none"}, "notes_on_the_results": {"notes": ["Every transition is moved up by 1.20 eV, which without the coupling would make the least direct gap 3.19 eV, as in HSE06. The coupling narrows r²SCAN's least direct gap by 0.81 eV, to 1.18 eV, which the shift makes 2.38 eV. It narrows r²SCAN's band gap by 0.37 eV, and the same change turns the 2.09 eV in HSE06 into 1.73 eV.", "Up to 9 eV, the mean ε₂, smoothed by 0.1 eV, has 5 peaks, of which the lowest in energy and the most prominent are 11 at 2.9 eV, 3.8 at 4.5 eV, 3.5 at 6.7 eV and 2.3 at 8.4 eV.", "The index rises by 0.8858 from 656 to 486 nm, for an Abbe number of 1.8, which doesn't count, since the crystal absorbs at or near those wavelengths.", "Sunlight (AM1.5G) offers 21.7 mA/cm² above the band gap of 1.73 eV, of which a film 500 nm thick on a mirror, with no reflection at its front, absorbs 7.7 by direct transitions. With only the radiative loss of a perfect absorber with that gap, a film's efficiency would be 9.9%. With so indirect a gap a real film also absorbs with a phonon's help, as silicon does, and could be far more efficient. That is as uncertain as the absorption near the edge.", "Without the coupling, by the same functional and shift, absorption would reach 1 per μm at 3.19 eV, which is 1.10 eV above its band gap of 2.09 eV; the index at 589 nm would be 2.27; a film's efficiency would be 1.7%.", "The shift exceeds the unshifted direct gap with the coupling, so the strength of the absorption near the edge is uncertain.", "HSE06's own gap with the coupling is 1.55 eV, where this spectrum takes 1.73."]}, "run_times": {"this_property": ["r²SCAN single point, 2 runs (10 atoms): 6 s (3×3×3 k-mesh) and 6 s (5×5×5 k-mesh) on 4 vCPUs.", "r²SCAN single point with band energies, 2 runs (10 atoms, 3×3×3 k-mesh): 8 s (bands at 6 k-points) and 11 s (bands at 22 k-points) on 4 vCPUs (Intel Xeon).", "HSE06 single point (10 atoms, 4×4×4 k-mesh): 11 s on 16 vCPUs (AMD EPYC).", "r²SCAN+SOC single point with band energies (10 atoms, 3×3×3 k-mesh, with a search for the band edges over many further k-points): 9 s on 16 vCPUs (AMD EPYC).", "r²SCAN+SOC single point with independent-particle optics (10 atoms, 5×5×5 k-mesh, 25×25×25 k-mesh for the optics, 196 bands): 8.5 min on 16 vCPUs (Intel Xeon).", "r²SCAN single point with independent-particle optics (10 atoms, 5×5×5 k-mesh, 25×25×25 k-mesh for the optics, 98 bands): 1.7 min on 16 vCPUs (AMD EPYC).", "r²SCAN single point with independent-particle optics (10 atoms, 4×4×4 k-mesh, 98 bands, k·p interpolation between the k-points): 24 s on 4 vCPUs (Intel Xeon).", "Together these used 2.9 vCPU-hours."]}}